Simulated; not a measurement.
{"formula": "Bi3SbTe6", "space_group": "R-3m", "property": "a dopant's or impurity's charge states, levels and formation energy", "of": {"defect": "C on Te's site", "site": ["Te", "6c", 0, 0, 0.2124]}, "series": ["Guests on Te's site in Bi3SbTe6 (R-3m)", "C on Te's site in different crystals"], "results": {"r²SCAN+rVV10": {"method": {"name": "r²SCAN+rVV10 supercell at one k-point, searched from several starting structures in PBEsol, corrected for its size, and set against HSE06's band edges, with the energies of the states that are stable or nearly so from a larger supercell of 120 atoms at four k-points", "program": "VASP 6.6.1 for the supercells and the alignment of the band edges, and our DFT code for the host's permittivities, gap in HSE06 and competing phases, with our own scripts for the search, the relaxations and the size correction", "known_error": "As it's run here, against 16 measured levels of s and p elements on a site (12 in Si or Ge), this method was 0.09 eV off on average, or 7% of the gap (34% at worst), where guessing mid-gap is 31% off. That passed our mark. It gave no value for 2 more. For impurities of all sorts it missed our pass mark in Ge, since it lacked over a fifth of the levels and it often mistook the change from one guest to another: 29 levels were 24% of the gap off on average, and mostly too high. The tests of the method as it's run here weren't blind: the calculation, and our rules for which values count, were refined after results on those cases had been seen, though nothing was fitted to them. Formation energies were checked only for 8 interstitial 3d metals in Si, and were 0.43 eV (16%) from measured ones on average, and mostly too low.", "formation_energies": "They are VASP's, all lowered by 0.02 eV, which is our DFT code's difference from it on single points at a charge of −2, each with its own elements. That is because VASP's PAW files here are lighter."}, "values": {"host_band_gap_in_HSE06_eV": 0.7, "stable_charges": null, "transition_levels": [{"charges": "0/-1", "above_valence_band_eV": null, "below_conduction_band_eV": null}, {"charges": "-1/-2", "above_valence_band_eV": 0.28, "below_conduction_band_eV": 0.42}], "formation_energy_with_fermi_level_at_valence_band_top_eV": {"0": null, "-1": 4.92, "-2": 5.2}, "formation_energy_with_fermi_level_in_mid_gap_eV": 4.5, "growth_for_these_energies": {"favours_the_defect": "most", "chemical_potentials_from_elements_at_0_K_eV": {"C": 0.0, "Te": -0.22}, "in_equilibrium_with": ["elemental C", "elemental Sb", "solid Sb₂Te₃ from the Materials Project"]}, "unpaired_electrons": {"-1": 1, "-2": 0}, "capture_of_a_carrier": {"check_of_the_relaxation_energy": {"method": "r²SCAN+rVV10 in VASP, on its own structures, corrected for each cell's size", "in_the_first_supercell_at_one_k_point_eV": 0.3, "in_120_atoms_with_four_k_points_eV": 0.28}, "charge_before": -1, "captures": "electron", "zero_phonon_line_eV": 0.42, "relaxation_energy_eV": 0.3, "mean_phonon_energy_meV": 13, "huang_rhys_factor": 23.7, "classical_barrier_to_nonradiative_capture_eV": 0.01, "emission_peak_if_radiative_eV": null, "emission_width_at_300_K_eV": null}}, "bader_charges": {"method": "Bader's partition of r²SCAN+rVV10's density in our DFT code, on VASP's structures and spins, in units of e. They are usually much smaller than formal charges.", "by_the_cell's_charge": {"+2": {"guest": -1.14, "atom_that_it_replaces": -0.43, "nearest_neighbours": [{"element": "Bi", "count": 3, "mean_charge": 0.88, "in_the_perfect_crystal": 0.75}, {"element": "Te", "count": 1, "mean_charge": 0.28, "in_the_perfect_crystal": -0.39}]}, "−1": {"guest": -1.02, "atom_that_it_replaces": -0.43, "nearest_neighbours": [{"element": "Bi", "count": 3, "mean_charge": 0.87, "in_the_perfect_crystal": 0.75}]}, "−2": {"guest": -1.21, "atom_that_it_replaces": -0.43, "nearest_neighbours": [{"element": "Bi", "count": 3, "mean_charge": 0.85, "in_the_perfect_crystal": 0.75}]}}}, "second_code": {"method": "Our DFT code repeated the stable states in r²SCAN+rVV10 as single points on VASP's structures and spins, with its own PAW files and its own energies of the elements. It then searched each for a lower electronic state, with the spin free and the atoms held. The structures, the band edges, any change in a larger supercell and any hydrogen-like estimate are taken from the first calculation, so those aren't checked.", "levels_above_valence_band": {"(−1/−2)": {"VASP_eV": 0.28, "dft_eV": 0.25, "difference_as_percent_of_the_gap": -4.4}}, "formation_energy_from_the_elements_in_mid_gap": {"VASP_eV": 4.75, "dft_eV": 4.72, "difference_as_percent": -0.5}, "search_by_charge": {"+2": "It found no state more than 0.05 eV lower.", "−1": "It found no state more than 0.05 eV lower.", "−2": "It found no state more than 0.05 eV lower."}}, "g0w0": {"method": "Our DFT code ran G₀W₀ from r²SCAN, without spin–orbit coupling, on the host's own cell, with a k-mesh of 2×2×2, and on the defect's closed shells, with the supercell's 60 sites and one k-point. A closed shell's quasiparticle gives the level with the atoms held, and our own code corrects that for the cell's size, taking its charge as a point. VASP's energy of the relaxation that follows is added where an electron leaves, and subtracted where one arrives. A level that takes several electrons at once is the mean of its steps. These levels weren't converged in the cell's size or checked against measurements, and a d or f level can depend strongly on the functional from which G₀W₀ starts.", "host's_gap_eV": 0.68, "levels": {"(−1/−2)": {"r²SCAN+rVV10's_level_as_percent_of_HSE06's_gap": 40, "G₀W₀'s_level_above_its_valence_band_eV": 0.24, "steps": [{"from_charge": -2, "to_charge": -1, "G₀W₀'s_level_with_the_atoms_held_eV": -0.1, "r²SCAN+rVV10's_relaxation_energy_eV": 0.25, "change_in_a_larger_supercell_eV": 0.09}]}}}}, "HSE06": {"method": {"name": "HSE06 supercell at one k-point, with the atoms relaxed from where r²SCAN+rVV10 left them after a search in PBEsol, and corrected for its size, with r²SCAN+rVV10's changes of energy in a larger supercell of 120 atoms at four k-points", "program": "Our DFT code, after the semilocal runs in VASP 6.6.1, with our own scripts for the search, the relaxations and the size correction", "known_error": "As it's run here, against 18 measured levels of s and p elements on a site (13 in Si or Ge), this method was 0.08 eV off on average, or 9% of the gap (36% at worst), and mostly too high, where guessing mid-gap is 32% off. That passed our mark. For impurities of all sorts it missed our pass mark in Ge, since it lacked over a fifth of the levels and it often mistook the change from one guest to another: 30 levels were 24% of the gap off on average, and mostly too high. The tests of the method as it's run here weren't blind: the calculation, and our rules for which values count, were refined after results on those cases had been seen, though nothing was fitted to them."}, "values": {"host_band_gap_eV": 0.72, "stable_charges": null, "transition_levels": [{"charges": "+2/-1", "above_valence_band_eV": null, "below_conduction_band_eV": null}, {"charges": "-1/-2", "above_valence_band_eV": 0.24, "below_conduction_band_eV": 0.48}]}}, "DD-RSH-CAM": {"method": {"name": "DD-RSH-CAM supercell at one k-point, with the atoms relaxed from where r²SCAN+rVV10 left them after a search in PBEsol, and corrected for its size, with r²SCAN+rVV10's changes of energy in a larger supercell of 120 atoms at four k-points", "program": "Our DFT code, after the semilocal runs in VASP 6.6.1, with our own scripts for the search, the relaxations and the size correction", "known_error": "As it's run here, against 16 measured levels of s and p elements on a site (13 in Si or Ge), this method was 0.10 eV off on average, or 10% of the gap (42% at worst), and mostly too high, where guessing mid-gap is 31% off. That passed our mark. It gave no value for 2 more. For impurities of all sorts it missed our pass mark in Ge, since it lacked over a fifth of the levels and it often mistook the change from one guest to another: 30 levels were 23% of the gap off on average, and mostly too high. The tests of the method as it's run here weren't blind: the calculation, and our rules for which values count, were refined after results on those cases had been seen, though nothing was fitted to them."}, "values": {"host_band_gap_eV": 0.56, "stable_charges": [0, -1, -2], "further_charges_may_be_stable": true, "transition_levels": [{"charges": "0/-1", "above_valence_band_eV": null, "below_conduction_band_eV": null}, {"charges": "-1/-2", "above_valence_band_eV": 0.16, "below_conduction_band_eV": 0.41}], "capture_of_a_carrier": {"check_of_the_relaxation_energy": {"method": "r²SCAN+rVV10 in VASP, on its own structures, corrected for each cell's size", "in_the_first_supercell_at_one_k_point_eV": 0.3, "in_120_atoms_with_four_k_points_eV": 0.28}, "charge_before": -1, "captures": "electron", "zero_phonon_line_eV": 0.41, "mean_phonon_energy_meV": 13, "huang_rhys_factor": 25.3, "classical_barrier_to_nonradiative_capture_eV": 0.01, "emission_peak_if_radiative_eV": null, "emission_width_at_300_K_eV": null}}}}, "formation_energy_from_the_elements_in_mid_gap": {"about": "The guest comes from its element at 0 K, and any atom that it replaces returns to its own, so no compound limits their chemical potentials. The Fermi level is in the middle of HSE06's gap, and each method has its own lowest charge there. The elements have r²SCAN's structures and magnetic orders in each method, but for weak moments and moves worth under 0.05 eV, and any change that r²SCAN found in a larger supercell is added in each. Unless it's noted otherwise, the r²SCAN and rev-vdW-DF2 values are VASP's, shifted by our DFT code's difference from it on single points in r²SCAN. The HSE06 value comes from the same code and supercells as its levels, with no dispersion forces. The rev-vdW-DF2 value comes from single points in VASP on r²SCAN's structures and spins, at each charge within 0.5 eV of the lowest in r²SCAN. HSE06's and rev-vdW-DF2's formation energies haven't been checked against measurements.", "r²SCAN+rVV10": {"program": "VASP, shifted towards our DFT code", "charge": -2, "energy_eV": 4.72}, "HSE06": {"no_value": "It isn't settled in this method."}, "rev-vdW-DF2": {"program": "VASP, shifted towards our DFT code", "charge": -2, "energy_eV": 4.57}, "agreement": {"on_the_sign": "they agree", "spread_eV": 0.15, "spread_as_percent_of_the_mean_size": 3}}, "explaining_quantities": {"about": "These are for the first supercell, and the charges that came out stable, except those whose energy is only an estimate. Each functional relaxes from the last one's structure, and stops once it's predicted to gain under 8 meV more (16 in r²SCAN, after its first step), so distances may be a few hundredths of an Å off its own minimum, or still the last one's. One k-point can split bonds that should be equal, by as much as 6% for a soft centre in a narrow gap, and so a splitting of that size doesn't show a real distortion. A guest's move off its site may be false too. Orbitals are Kohn–Sham ones at the supercell's one k-point, which misses the band edges, and count from that functional's own valence-band top with no correction for the cell's charge, so they aren't transition levels. The nearest atoms needn't all be bonded.", "host_band_edges_on_r²SCAN+rVV10's_structure_with_the_mean_potentials_aligned": {"r²SCAN+rVV10": {"valence_band_top_eV": 0.0, "conduction_band_bottom_eV": 0.53}, "HSE06": {"valence_band_top_eV": -0.16, "conduction_band_bottom_eV": 0.54}}, "host_static_permittivity_in_r²SCAN_principal_values": [25.4, 127.7, 127.7], "r²SCAN+rVV10": {"moments_and_shares": "within VASP's atomic spheres", "nearest_atoms_of_the_replaced_atom_Å": {"Bi": [3.07, 3.07, 3.08]}, "by_charge": {"+2": {"is_settled": false, "nearest_atoms_Å": {"Te": [2.13], "Bi": [2.39, 2.41, 2.52]}, "guest_off_its_site_Å": 0.78, "largest_move_of_a_host_atom_Å": 2.58, "the_cell's_moment_μB": 0, "highest_filled_orbital": {"eV": -0.14, "percent_on_the_guest": 6}, "lowest_empty_orbital": {"percent_on_the_guest": 2}}, "-1": {"is_settled": false, "nearest_atoms_Å": {"Bi": [2.32, 2.33, 2.33]}, "guest_off_its_site_Å": 0.99, "largest_move_of_a_host_atom_Å": 0.31, "the_cell's_moment_μB": 1, "moment_on_the_guest_μB": 0.4, "highest_filled_orbital": {"eV": -0.38, "percent_on_the_guest": 1}, "lowest_empty_orbital": {"eV": 0.4, "percent_on_the_guest": 25}}, "-2": {"is_settled": false, "nearest_atoms_Å": {"Bi": [2.25, 2.26, 2.26]}, "guest_off_its_site_Å": 0.74, "largest_move_of_a_host_atom_Å": 0.47, "the_cell's_moment_μB": 0, "highest_filled_orbital": {"eV": -0.27, "percent_on_the_guest": 19}, "lowest_empty_orbital": {"eV": 0.96, "percent_on_the_guest": 0}}}}, "HSE06": {"moments_and_shares": "Hirshfeld's and Voronoi's, in our DFT code", "nearest_atoms_of_the_replaced_atom_Å": {"Bi": [3.06, 3.06, 3.06]}, "by_charge": {"+2": {"is_settled": false, "nearest_atoms_Å": {"Te": [2.13], "Bi": [2.35, 2.38, 2.49]}, "guest_off_its_site_Å": 0.74, "largest_move_of_a_host_atom_Å": 2.58, "the_cell's_moment_μB": 0, "highest_filled_orbital": {"eV": -0.18, "percent_on_the_guest": 7}, "lowest_empty_orbital": {"eV": 0.81, "percent_on_the_guest": 3}}, "-1": {"is_settled": false, "nearest_atoms_Å": {"Bi": [2.31, 2.32, 2.32]}, "guest_off_its_site_Å": 0.98, "largest_move_of_a_host_atom_Å": 0.31, "the_cell's_moment_μB": 1, "moment_on_the_guest_μB": 0.69, "highest_filled_orbital": {"percent_on_the_guest": 1}, "lowest_empty_orbital": {"eV": 0.69, "percent_on_the_guest": 36}}, "-2": {"is_settled": false, "nearest_atoms_Å": {"Bi": [2.24, 2.24, 2.25]}, "guest_off_its_site_Å": 0.74, "largest_move_of_a_host_atom_Å": 0.48, "the_cell's_moment_μB": 0, "highest_filled_orbital": {"eV": -0.3, "percent_on_the_guest": 15}, "lowest_empty_orbital": {"eV": 1.23, "percent_on_the_guest": 1}}}}, "DD-RSH-CAM": {"moments_and_shares": "Hirshfeld's and Voronoi's, in our DFT code", "nearest_atoms_of_the_replaced_atom_Å": {"Bi": [3.07, 3.07, 3.07]}, "by_charge": {"-1": {"nearest_atoms_Å": {"Bi": [2.32, 2.32, 2.33]}, "guest_off_its_site_Å": 0.98, "largest_move_of_a_host_atom_Å": 0.31, "the_cell's_moment_μB": 1, "moment_on_the_guest_μB": 0.69, "highest_filled_orbital": {"eV": -0.4, "percent_on_the_guest": 1}, "lowest_empty_orbital": {"eV": 0.5, "percent_on_the_guest": 36}}, "-2": {"nearest_atoms_Å": {"Bi": [2.25, 2.25, 2.26]}, "guest_off_its_site_Å": 0.74, "largest_move_of_a_host_atom_Å": 0.48, "the_cell's_moment_μB": 0, "highest_filled_orbital": {"eV": -0.33, "percent_on_the_guest": 18}, "lowest_empty_orbital": {"eV": 1.07, "percent_on_the_guest": 1}}}}}, "structure": {"host": {"relaxed_in": "r²SCAN+rVV10", "relaxed_by": "our DFT code", "cell": {"a": 8.738, "c": 31.27}, "sites": [["Bi", "18h", 0.1658, 0.8342, 0.7317], ["Sb", "6c", 0, 0, 0.3973], ["Te", "3a", 0, 0, 0], ["Te", "6c", 0, 0, 0.2124], ["Te", "9e", 0.5, 0, 0], ["Te", "18h", 0.162, 0.838, 0.5479]], "starting_structure": "an ordered model of a disordered alloy, made by putting other elements into a structure from the Materials Project or the Crystallography Open Database and relaxing it with the learned potential PET-OMat"}, "defect_in_r²SCAN+rVV10": {"supercell_vectors_Å": [[-4.369, -2.523, -10.423], [8.738, 5.045, -10.423], [0.0, -15.135, 0.0]], "the_16_nearest_atoms_from_the_guest_by_charge_Å": {"+2, not settled": [["Te", -0.06, 0.48, -2.07], ["Bi", -1.88, 1.07, 1.0], ["Bi", 0.15, -2.23, 0.89], ["Bi", 2.06, 1.1, 0.95], ["Te", -1.97, -1.29, 3.26], ["Te", 2.31, -1.3, 3.1], ["Te", 0.18, 2.53, 3.22], ["Te", -1.89, 3.63, -0.71], ["Te", -1.92, -1.24, -3.53], ["Te", -4.17, -0.12, -0.67], ["Te", -2.07, -3.73, -0.71], ["Te", 2.21, 3.71, -0.72], ["Te", 2.34, -3.71, -0.75], ["Te", 4.43, -0.09, -0.74], ["Te", 2.48, -1.41, -3.71], ["Sb", -4.26, -2.59, 0.95]], "-1, not settled": [["Bi", -0.01, -2.21, 0.7], ["Bi", -1.92, 1.11, 0.71], ["Bi", 1.92, 1.11, 0.73], ["Te", 2.21, -1.28, 2.88], ["Te", 0.0, 2.55, 2.89], ["Te", -2.22, -1.28, 2.9], ["Te", 2.22, -3.67, -0.94], ["Te", -2.07, 3.76, -0.94], ["Te", 4.31, -0.07, -0.92], ["Te", 2.09, 3.77, -0.92], ["Te", -2.24, -3.69, -0.93], ["Te", -4.31, -0.09, -0.93], ["Te", 2.23, -1.26, -3.83], ["Te", 0.02, 2.57, -3.83], ["Te", -2.22, -1.28, -3.85], ["Sb", -0.01, -0.01, 4.88]], "-2, not settled": [["Bi", -0.01, -2.08, 0.86], ["Bi", -1.81, 1.04, 0.86], ["Bi", 1.8, 1.04, 0.89], ["Te", -0.03, 2.56, 3.13], ["Te", 2.2, -1.31, 3.13], ["Te", -2.25, -1.3, 3.15], ["Te", 2.06, 3.78, -0.69], ["Te", 4.31, -0.1, -0.69], ["Te", -2.08, 3.77, -0.71], ["Te", 2.23, -3.68, -0.71], ["Te", -4.33, -0.12, -0.7], ["Te", -2.27, -3.69, -0.69], ["Te", 2.21, -1.27, -3.58], ["Te", 0.0, 2.55, -3.58], ["Te", -2.24, -1.29, -3.61], ["Sb", -0.03, -0.02, 5.11]]}}}, "notes": {"on all the methods": ["Charges from +4 to −4 were calculated, in a supercell of 60 atoms whose images lie 11.6 Å apart. There, at one mean-value k-point, away from Γ, VASP relaxed 185 defect structures with PBEsol, and then, with r²SCAN+rVV10, the best at each charge that the defect held. A relaxation stops, often at its first step in the second functional, once it is predicted to gain under 4 meV more in the first or 8 meV in the second (16 after its first step), and that gain is counted. One that runs out of steps may have up to 50 meV left. The size correction (after Kumagai and Oba) uses a static permittivity of 25 to 128 by axis. Of the structures in PBEsol, 68 began from random distortions on the reported site, at charges of +4, +3, +2, +1, 0, −1 and −2, and 24 of these came to no usable end. Where PBEsol left other forms near the best there, the lowest few were relaxed in r²SCAN+rVV10 too. Last, nine in PBEsol began from the best structure of a nearby charge. That stage found no clearly lower state that is counted. Each of three sites of Te had its own search through the charges. The numbers here are for the site Te2, on which the defect costs least in PBEsol at a charge of −2. Of the four sites that Te has, only three were calculated.", "The levels on the other sites are only for information, and are from r²SCAN+rVV10's energies in the first supercell, counted from HSE06's valence-band top. On Te3 it costs 0.08 eV more in mid-gap, and has (0/−1) not settled; (−1/−2) not settled; (−2/−4) unsettled at 0.58 eV. On Te1 it costs 0.29 eV more in mid-gap, and has (0/−1) not settled; (−1/−2) not settled; (−2/−4) unsettled at 0.64 eV. So a lower state on another site may have been missed.", "Only the nearest neighbours are listed, so longer bonds may be left out.", "An element's sites are numbered in the order in which the structure lists them.", "Every value leaves out spin–orbit coupling, which in r²SCAN+rVV10 narrows the host's gap by 0.46 eV (84%).", "The host was relaxed with its symmetry kept. On a coarser k-mesh that both codes took, VASP's gap with the supercell's PAW files differs from our DFT code's in HSE06 by −0.063 eV (−9.0%), and in DD-RSH-CAM by −0.051 eV (−9.0%). The conduction-band bottom is set by our DFT code's gap, so depths below it from VASP's cells would change by as much against VASP's own.", "DD-RSH-CAM's share of exact exchange comes from the electronic permittivity in r²SCAN, and wasn't made self-consistent. Fitted to the screening in the random-phase approximation on r²SCAN's bands, its inverse range is 1.16 Å⁻¹.", "Spin–orbit coupling closes the host's gap in r²SCAN, or nearly does, and may invert its bands, so that gap's change may understate how far the edges move.", "The search can still miss a lower structure. In 91 settled defects of a random sample, twelve further random starting structures at each charge that they held lowered the least energy at some Fermi level by over 0.1 eV in 11, in r²SCAN's first supercell. The median of those falls was 0.4 eV (17% of the gap), and the largest 1.9 eV. Counting unstable charges too, 27 of 424 states fell by over 0.1 eV. This record's values include no such further random structures.", "To scale any error here, 0.1 eV is 14% of this crystal's gap in HSE06. The tests and other runs of ours that the methods' notes cite mostly used earlier builds of the programs."], "on r²SCAN+rVV10": ["Aligned by the mean electrostatic potential, HSE06's valence-band top lies 0.16 eV below r²SCAN+rVV10's, and its conduction-band bottom level with r²SCAN+rVV10's, whose gap is 0.53 eV with the supercell's settings. Unless it is said below, a deep level stays put while those edges move, so its depth changes by that edge's shift.", "With r²SCAN+rVV10, VASP also relaxed the states that are stable or nearly so in a larger supercell, of 120 atoms whose images lie 16.9 Å apart, and corrected them likewise. That changed their energies by −0.10 eV at +3, −0.14 eV at +2, −0.16 eV at +1, −0.17 eV at 0, −0.12 eV at −1 and −0.03 eV at −2. In that cell they and the perfect crystal were last relaxed with four k-points in place of one, which by itself changed their energies by up to 0.12 eV, except that a state with a trapped or a widely spread carrier kept one, and takes that change from a state without it. The results include those changes, while the structures and the relaxation that follows a capture are the first cell's. Any other charge takes the change of the nearest one that was repeated. Counting from the valence-band top, the first cell alone gave (+2/−1) unsettled at 0.04 eV; (−1/−2) at 0.19 eV.", "The level (0/−1) isn't given: a further hole may well be held like the one before it, but this method can't show how deeply.", "At a charge of −2, it has 3 Bi at 2.26 Å, where Te had 3 Bi at 3.06 Å, and lies 0.7 Å off the site. At a charge of −1, with one unpaired electron and 62% of the atoms' spin on one C, it has 3 Bi at 2.33 Å, where Te had 3 Bi at 3.06 Å, and lies 1.0 Å off the site. At a charge of +2, it has 1 Te at 2.13 Å and 3 Bi at 2.39 to 2.52 Å, where Te had 3 Bi at 3.06 Å, and lies 0.8 Å off the site, and one Te atom has moved 2.6 Å towards the defect's site.", "At a charge of 0 it or the atoms near it can rearrange, but the best such structure that was found misses being stable by 0.29 eV where it comes nearest: it has 1 Te at 2.22 Å and 3 Bi at 2.41 to 2.46 Å, where Te had 3 Bi at 3.06 Å, and lies 0.5 Å off the site, and one Te atom has moved 1.9 Å towards the defect's site.", "These energies put the crystal 1 meV per atom above its competing phases of other formulas, which is within the functional's error, so it is taken as level with them, which narrows the chemical potentials' range or fixes them.", "At a charge of −1 the defect can capture an electron from the conduction-band bottom, which frees 0.42 eV. The atoms then move, by 4.2 amu^½ Å in mass-weighted distance, and give 0.30 eV to phonons, so the emission peaks at 0.12 eV. Of that relaxation, 0.04 eV is the correction for the cell's size, mostly for the ions' polarisation beyond it. The motion and its forces are only those within the cell. By the forces that set off that motion, the phonons' mean energy is 13 meV, and so the Huang–Rhys factor is 24. That makes the band 0.15 eV wide at half its height in the cold, and 0.30 eV at 300 K. The two states' parabolas cross 0.01 eV up, which is the classical barrier to capture without light. Any error in HSE06's gap passes into these energies. Stiff modes rule the phonons' mean energy, so the Huang–Rhys factor is a lower bound. By these energies so much of what the capture frees goes to phonons that it would hardly give light, so its peak and width are only for information. In our tests of an earlier version of this method in GaN, emission peaks were 0.15 to 0.9 eV too low, or 4 to 26% of its gap.", "The spin isn't settled, since in the first supercell, with two unpaired electrons the charge of +2 lies only about 0.06 eV higher than with none.", "These further numbers aren't settled. By r²SCAN+rVV10's own states, at +4, +3, +2, +1, 0, −1 and −2, (0/−1) lies 0.24 eV inside the valence band, and (+2/−1) lies 0.05 eV above the valence-band top.", "Whether a charge more positive than 0 is stable isn't known, since that turns on an energy that this method can't give.", "These numbers aren't settled, and are only for information. The charges that came out stable are +2, −1 and −2. With the Fermi level at the valence-band top, the formation energy came out at 5.13 eV at a charge of +4, 4.94 eV at +3, 4.78 eV at +2, 5.02 eV at +1 and 4.92 eV or less at 0. A bound isn't a run's energy, but that of the next charge with a weakly bound carrier added. Counted from the valence-band top, the runs put the level (+2/−1) at 0.05 eV.", "The chemical potentials rest on energies at 0 K in r²SCAN+rVV10, by our DFT code, of the elements, the host and any competing phases, each relaxed within its symmetry and searched for lower magnetic states in small cells. Those phases were picked from lists of known and predicted crystals by earlier calculations and learned potentials' estimates, so one may have been missed. Unmeasured cells that seem to be only the host with a little of the guest weren't counted."], "on HSE06": ["Our DFT code then relaxed the perfect cell and ten of the defect's structures in HSE06, on the same lattice but without dispersion forces. The perfect cell's atoms moved by up to 0.04 Å, which gained 0.05 eV, and the defect's structures were given the same moves beforehand. The valence-band top and the gap of 0.72 eV are HSE06's by our DFT code for the crystal's own cell, whose atoms were relaxed likewise, but on a k-mesh and with its symmetry kept. That widened the gap by 0.02 eV.", "At each structure's end our DFT code searched for a lower electronic state, with the net spin free. The atoms were held in that search, so it can miss a state that is lower only once they have moved. For the states that count it found none more than 0.03 eV lower.", "With r²SCAN+rVV10, VASP also relaxed the states that are stable or nearly so in a larger supercell, of 120 atoms whose images lie 16.9 Å apart, and corrected them likewise. That changed their energies by −0.10 eV at +3, −0.14 eV at +2, −0.16 eV at +1, −0.17 eV at 0, −0.12 eV at −1 and −0.03 eV at −2. In that cell they and the perfect crystal were last relaxed with four k-points in place of one, which by itself changed their energies by up to 0.12 eV, except that a state with a trapped or a widely spread carrier kept one, and takes that change from a state without it. HSE06 wasn't run in that cell, and its energies at those charges are given the same changes. Any other charge takes the change of the nearest one that was repeated.", "As the Fermi level rises through the gap, the defect's charge seems to go from +2 to −1, then −2. (+2/−1) isn't settled: at a charge of 0, a further hole may well be held like the one before it, but this method can't show by how much. Whatever that state's energy, the charges +1 and −1 cross 0.04 eV above the valence-band top and 0.68 eV below the conduction-band bottom, so the acceptor level is at least that deep. The charge of +2 may not be stable at all, since the state at a charge of 0 may lie lower. (−1/−2) lies 0.24 eV above the valence-band top and 0.48 eV below the conduction-band bottom.", "Counting from the valence-band top, the study from r²SCAN+rVV10's energies, in HSE06's gap of 0.70 eV on r²SCAN's structure, has (+2/−1) unsettled at 0.05 eV; (−1/−2) at 0.28 eV. Not all of that study's levels are settled.", "At a charge of −2, it has 3 Bi at 2.24 Å, where Te had 3 Bi at 3.04 Å, and lies 0.7 Å off the site. At a charge of −1, with one unpaired electron and 67% of the atoms' spin on one C, it has 3 Bi at 2.32 Å, where Te had 3 Bi at 3.04 Å, and lies 1.0 Å off the site. At a charge of +2, it has 1 Te at 2.13 Å and 3 Bi at 2.35 to 2.49 Å, where Te had 3 Bi at 3.04 Å, and lies 0.7 Å off the site, and one Te atom has moved 2.6 Å towards the defect's site.", "At a charge of 0 it can rearrange, but the best such structure that was found misses being stable by 0.29 eV where it comes nearest: it has 1 Te at 2.23 Å and 3 Bi at 2.38 to 2.44 Å, where Te had 3 Bi at 3.04 Å, and lies 0.5 Å off the site, and one Te atom has moved 1.9 Å towards the defect's site.", "The defect's own relaxation in HSE06 gained 0.06 eV at +4, 0.12 eV at +3, 0.11 eV at +2, 0.08 eV at +1, 0.06 eV at 0, 0.01 eV at −1 and 0.01 eV at −2.", "The following capture's numbers are only for information, and aren't settled, since one of its two states isn't counted as stable. At a charge of +2 the defect can capture an electron from the conduction-band bottom, which frees 0.36 eV. The atoms then move, by 5.7 amu^½ Å in mass-weighted distance, and give 0.36 eV to phonons, so the emission peaks at 0.00 eV. Of that relaxation, 0.04 eV is the correction for the cell's size, mostly for the ions' polarisation beyond it. The motion and its forces are only those within the cell. By the forces that set off that motion, the phonons' mean energy is 10 meV, and so the Huang–Rhys factor is 35. That makes the band 0.14 eV wide at half its height in the cold, and 0.32 eV at 300 K. The two states' parabolas cross 0.00 eV up, which is the classical barrier to capture without light. Any error in HSE06's gap passes into these energies. This capture is at the level (+2/+1), 0.36 eV above the valence-band top and 0.36 eV below the conduction-band bottom. That isn't among the levels above, since the state at a charge of +1 misses being stable by 0.21 eV where it comes nearest. In that state, with one unpaired electron and 38% of the atoms' spin on one Te, it has 1 Te at 2.14 Å and 3 Bi at 2.34 to 2.43 Å, where Te had 3 Bi at 3.04 Å, and lies 0.8 Å off the site, and one Te atom has moved 2.6 Å towards the defect's site.", "These further numbers aren't settled. By HSE06's own states, at +4, +3, +2, +1, 0, −1 and −2, (0/−1) lies 0.14 eV inside the valence band, and (+2/−1) lies 0.15 eV above the valence-band top."], "on DD-RSH-CAM": ["Our DFT code then relaxed the perfect cell and ten of the defect's structures in DD-RSH-CAM, on the same lattice but without dispersion forces. The perfect cell's atoms moved by up to 0.02 Å, which gained 0.01 eV, and the defect's structures were given the same moves beforehand. The valence-band top and the gap of 0.56 eV are DD-RSH-CAM's by our DFT code for the crystal's own cell, whose atoms were relaxed likewise, but on a k-mesh and with its symmetry kept. That hardly changed the gap. DD-RSH-CAM's share of exact exchange falls from 100% at short range to 4% at long range, which is the inverse of the crystal's electronic permittivity, and is half way between at 0.4 Å.", "At each structure's end our DFT code searched for a lower electronic state, with the net spin free. The atoms were held in that search, so it can miss a state that is lower only once they have moved. For the states that count it found none more than 0.03 eV lower.", "With r²SCAN+rVV10, VASP also relaxed the states that are stable or nearly so in a larger supercell, of 120 atoms whose images lie 16.9 Å apart, and corrected them likewise. That changed their energies by −0.10 eV at +3, −0.14 eV at +2, −0.16 eV at +1, −0.17 eV at 0, −0.12 eV at −1 and −0.03 eV at −2. In that cell they and the perfect crystal were last relaxed with four k-points in place of one, which by itself changed their energies by up to 0.12 eV, except that a state with a trapped or a widely spread carrier kept one, and takes that change from a state without it. DD-RSH-CAM wasn't run in that cell, and its energies at those charges are given the same changes. Any other charge takes the change of the nearest one that was repeated.", "As the Fermi level rises through the gap, the defect's charge goes from 0 to −1, then −2. (0/−1) isn't settled: at a charge of 0, a further hole may well be held like the one before it, but this method can't show by how much. (−1/−2) lies 0.16 eV above the valence-band top and 0.41 eV below the conduction-band bottom. It isn't known whether the defect can turn positive.", "Counting from the valence-band top, the study from r²SCAN+rVV10's energies, in HSE06's gap of 0.7 eV, has (+2/−1) unsettled at 0.05 eV; (−1/−2) at 0.28 eV. That puts (−1/−2) 0.42 eV below HSE06's conduction-band bottom. Not all of that study's levels are settled.", "At a charge of −2, it has 3 Bi at 2.25 Å, where Te had 3 Bi at 3.05 Å, and lies 0.7 Å off the site. At a charge of −1, with one unpaired electron and 67% of the atoms' spin on one C, it has 3 Bi at 2.32 Å, where Te had 3 Bi at 3.05 Å, and lies 1.0 Å off the site.", "At a charge of +2 it can rearrange, but the best such structure that was found misses being stable by 0.01 eV where it comes nearest: it has 1 Te at 2.13 Å and 3 Bi at 2.37 to 2.51 Å, where Te had 3 Bi at 3.05 Å, and lies 0.8 Å off the site, and one Te atom has moved 2.6 Å towards the defect's site.", "The defect's own relaxation in DD-RSH-CAM gained 0.03 eV at +4, 0.04 eV at +3, 0.05 eV at +2, 0.03 eV at +1, 0.02 eV at 0, 0.01 eV at −1 and 0.01 eV at −2.", "At a charge of −1 the defect can capture an electron from the conduction-band bottom, which frees 0.41 eV. The atoms then move, by 4.4 amu^½ Å in mass-weighted distance, and give 0.32 eV to phonons, so the emission peaks at 0.08 eV. Of that relaxation, 0.04 eV is the correction for the cell's size, mostly for the ions' polarisation beyond it. The motion and its forces are only those within the cell. By the forces that set off that motion, the phonons' mean energy is 13 meV, and so the Huang–Rhys factor is 25. That makes the band 0.15 eV wide at half its height in the cold, and 0.31 eV at 300 K. The two states' parabolas cross 0.01 eV up, which is the classical barrier to capture without light. Any error in DD-RSH-CAM's gap passes into these energies. Stiff modes rule the phonons' mean energy, so the Huang–Rhys factor is a lower bound. By these energies so much of what the capture frees goes to phonons that it would hardly give light, so its peak and width are only for information. This hybrid's light, as it's calculated here, wasn't checked against measurement.", "These further numbers aren't settled. By DD-RSH-CAM's own states, at +4, +3, +2, +1, 0, −1 and −2, (0/−1) lies 0.27 eV inside the valence band."]}, "run_times": ["HSE06 single point, with a search for lower states, in our DFT code, 2 runs (60 atoms): 394 to 1,772 s each on 8 vCPUs (AMD EPYC, Intel Xeon).", "HSE06 relaxation, with a search for lower states, in our DFT code, 11 runs (60 atoms): 429 to 8,348 s each on 8 vCPUs (AMD EPYC, Intel Xeon).", "HSE06 band edges of the host in our DFT code, 2 runs (20 atoms): 40 to 101 s each on 16 vCPUs (AMD EPYC, Intel Xeon).", "HSE06 relaxation of the host's own cell in our DFT code (20 atoms): 63 s on 8 vCPUs (AMD EPYC).", "DD-RSH-CAM single point, with a search for lower states, in our DFT code, 2 runs (60 atoms): 231 to 491 s each on 8 vCPUs (AMD EPYC).", "DD-RSH-CAM relaxation, with a search for lower states, in our DFT code, 11 runs (60 atoms): 363 to 6,337 s each on 8 vCPUs (AMD EPYC, Intel Xeon).", "DD-RSH-CAM band edges of the host in our DFT code, 2 runs (20 atoms): 139 to 230 s each on 16 vCPUs (Intel Xeon).", "DD-RSH-CAM relaxation of the host's own cell in our DFT code (20 atoms): 223 s on 8 vCPUs (Intel Xeon).", "HSE06 single point of a reference in our DFT code, 2 runs (3 to 4 atoms): 16 to 32 s each on 8 vCPUs (AMD EPYC).", "r²SCAN+rVV10 single point, with a search for lower states, in our DFT code, 4 runs (60 atoms): 54 to 151 s each on 8 vCPUs (AMD EPYC, Intel Xeon).", "r²SCAN+rVV10 single point of a reference in our DFT code, 2 runs (3 to 4 atoms): 4 to 12 s each on 8 vCPUs (AMD EPYC).", "G₀W₀ of the host in our DFT code (20 atoms): 39 s on 16 vCPUs (AMD EPYC).", "G₀W₀ of a doped supercell in our DFT code (60 atoms): 168 s on 16 vCPUs (AMD EPYC)."]}